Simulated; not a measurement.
{"material": "amorphous Zr₀.₉Si₀.₁O₁.₂₂N₀.₅₂ on 4H-SiC", "family": "amorphous insulators on GaN and silicon carbide", "design": {"channel": "4H-SiC", "host": "Zr", "guest": "Si", "share": 0.1, "nitrogen": 0.3}, "what": "one periodic stack of amorphous Zr₀.₉Si₀.₁O₁.₂₂N₀.₅₂ and 4H-SiC(0001), with two interfaces", "formula": "Zr32C120H24N22O51Si124", "method": "Quenched from the melt with the learned potential PET-MAD, and partly relaxed in r²SCAN with the channel's inner planes held. The barriers use this stack's line-up, HSE06 edges for the channel, and dielectric-dependent PBE0 edges for the vibrating glass. The channel is two mirrored halves, whose backs are capped with hydrogen and face each other across a gap.", "check_against_measurements": {"summary": "Barriers for holes were compared with 18 photoemission values from three groups, mostly of simple oxides on GaN. A change of insulator within one group's values was 0.63 eV off, against 1.03 eV for predicting no change, but among the metal oxides alone it was hardly better than predicting no change. Barriers for electrons failed the same check (1.6 eV off, no better than no change), and oxynitrides, the interface's own dipole and the other properties are unchecked.", "properties": {"barrier for holes": {"bar": "missed, with an error in a change of 0.63 eV, where 0.5 was allowed and predicting no change gives 1.03", "least_change_taken_as_resolved": "0.65 eV"}}, "failed": {"barrier for electrons": "an error in a change of 1.63 eV, against a bar of 0.50 and 1.60 for predicting no change"}}, "known_limit": "Against 12 measured cases on GaN and SiC, ten of this method's conduction edges were within about 0.8 eV, as often high as low. MgO's was about 3 eV too low, and that of an oxide of Al and Ti 1.5 eV too high. So a change in the barrier for electrons between insulators was no better than predicting none.", "caveats": ["By our own rule, a cell is partly crystallised if its cations' strongest Bragg peak is over half a perfect crystal's. Glassy ones have 0.15 to 0.4 of it, and some lie between.", "The hybrid's gaps of these glasses can miss those of real films by about 2 eV either way. Silica's is 9.9 eV against a measured 8.9 (Afanas'ev and Stesmans, 2000), and MgO's barriers on GaN are 2.3 eV for holes and 0.1 for electrons, against a measured 1.2 and 2.8 (Supardan and colleagues, 2019)."], "quench_ps": 13.8, "partly_crystallised": false, "strongest_bragg_peak_of_the_cations": 0.437, "barriers_ev": {"electrons": -0.013, "holes": 0.936}, "r2scan_gap_at_one_k_point_ev": 2.685, "largest_force_left_ev_angstrom": 0.075, "structure_from_learned_potential": {"lattice_angstrom": [[9.228, 5.328, 0.0], [-9.228, 5.328, 0.0], [0.0, 0.0, 43.871]], "sites_fractional": [["Si", 0.0058, 0.5017, 0.625], ["Si", 0.169, 0.8353, 0.6243], ["Si", 0.9971, 0.9951, 0.6252], ["Si", 0.1659, 0.3285, 0.624], ["Si", 0.3318, 0.6713, 0.6237], ["Si", 0.3357, 0.1673, 0.6271], ["Si", 0.4985, 0.5015, 0.6254], ["Si", 0.6628, 0.8324, 0.6248], ["Si", 0.503, 0.0046, 0.6272], ["Si", 0.6717, 0.3374, 0.6261], ["Si", 0.8376, 0.6667, 0.6218], ["Si", 0.8367, 0.1702, 0.6258], ["C", 0.1666, 0.669, 0.6096], ["C", 0.3367, 0.003, 0.6113], ["C", 0.1674, 0.1628, 0.611], ["C", 0.3319, 0.5007, 0.6108], ["C", 0.5008, 0.8372, 0.6108], ["C", 0.5024, 0.3349, 0.612], ["C", 0.6671, 0.6672, 0.6106], ["C", 0.832, 0.0002, 0.6115], ["C", 0.6694, 0.1699, 0.6118], ["C", 0.8361, 0.4989, 0.6103], ["C", 0.0024, 0.8343, 0.6095], ["C", 0.0019, 0.3333, 0.6103], ["Si", 0.1665, 0.667, 0.567], ["Si", 0.3342, 0.0009, 0.5679], ["Si", 0.167, 0.1656, 0.5676], ["Si", 0.3329, 0.4999, 0.5674], ["Si", 0.5003, 0.8347, 0.5675], ["Si", 0.5003, 0.3331, 0.568], ["Si", 0.6663, 0.6667, 0.5672], ["Si", 0.8329, 0.0003, 0.5677], ["Si", 0.6669, 0.1672, 0.568], ["Si", 0.8335, 0.499, 0.5671], ["Si", 0.0009, 0.834, 0.5668], ["Si", 0.0001, 0.3331, 0.5673], ["C", 0.1667, 0.5, 0.553], ["C", 0.3333, 0.8333, 0.553], ["C", 0.1667, 1.0, 0.553], ["C", 0.3333, 0.3333, 0.553], ["C", 0.5, 0.6667, 0.553], ["C", 0.5, 0.1667, 0.553], ["C", 0.6667, 0.5, 0.553], ["C", 0.8333, 0.8333, 0.553], ["C", 0.6667, 1.0, 0.553], ["C", 0.8333, 0.3333, 0.553], ["C", 0.0, 0.6667, 0.553], ["C", 0.0, 0.1667, 0.553], ["Si", 0.1667, 0.5, 0.5099], ["Si", 0.3333, 0.8333, 0.5099], ["Si", 0.1667, 1.0, 0.5099], ["Si", 0.3333, 0.3333, 0.5099], ["Si", 0.5, 0.6667, 0.5099], ["Si", 0.5, 0.1667, 0.5099], ["Si", 0.6667, 0.5, 0.5099], ["Si", 0.8333, 0.8333, 0.5099], ["Si", 0.6667, 1.0, 0.5099], ["Si", 0.8333, 0.3333, 0.5099], ["Si", 0.0, 0.6667, 0.5099], ["Si", 0.0, 0.1667, 0.5099], ["C", 0.1667, 0.6667, 0.4955], ["C", 0.3333, 0.0, 0.4955], ["C", 0.1667, 0.1667, 0.4955], ["C", 0.3333, 0.5, 0.4955], ["C", 0.5, 0.8333, 0.4955], ["C", 0.5, 0.3333, 0.4955], ["C", 0.6667, 0.6667, 0.4955], ["C", 0.8333, 0.0, 0.4955], ["C", 0.6667, 0.1667, 0.4955], ["C", 0.8333, 0.5, 0.4955], ["C", 0.0, 0.8333, 0.4955], ["C", 0.0, 0.3333, 0.4955], ["Si", 0.1667, 0.6667, 0.4525], ["Si", 0.3333, 0.0, 0.4525], ["Si", 0.1667, 0.1667, 0.4525], ["Si", 0.3333, 0.5, 0.4525], ["Si", 0.5, 0.8333, 0.4525], ["Si", 0.5, 0.3333, 0.4525], ["Si", 0.6667, 0.6667, 0.4525], ["Si", 0.8333, 0.0, 0.4525], ["Si", 0.6667, 0.1667, 0.4525], ["Si", 0.8333, 0.5, 0.4525], ["Si", 0.0, 0.8333, 0.4525], ["Si", 0.0, 0.3333, 0.4525], ["C", 1.0, 0.5, 0.4383], ["C", 0.1667, 0.8333, 0.4383], ["C", 0.0, 0.0, 0.4383], ["C", 0.1667, 0.3333, 0.4383], ["C", 0.3333, 0.6667, 0.4383], ["C", 0.3333, 0.1667, 0.4383], ["C", 0.5, 0.5, 0.4383], ["C", 0.6667, 0.8333, 0.4383], ["C", 0.5, 1.0, 0.4383], ["C", 0.6667, 0.3333, 0.4383], ["C", 0.8333, 0.6667, 0.4383], ["C", 0.8333, 0.1667, 0.4383], ["Si", 1.0, 0.5, 0.3951], ["Si", 0.1667, 0.8333, 0.3951], ["Si", 0.0, 0.0, 0.3951], ["Si", 0.1667, 0.3333, 0.3951], ["Si", 0.3333, 0.6667, 0.3951], ["Si", 0.3333, 0.1667, 0.3951], ["Si", 0.5, 0.5, 0.3951], ["Si", 0.6667, 0.8333, 0.3951], ["Si", 0.5, 1.0, 0.3951], ["Si", 0.6667, 0.3333, 0.3951], ["Si", 0.8333, 0.6667, 0.3951], ["Si", 0.8333, 0.1667, 0.3951], ["C", 0.1667, 0.6667, 0.3807], ["C", 0.3333, 0.0, 0.3807], ["C", 0.1667, 0.1667, 0.3807], ["C", 0.3333, 0.5, 0.3807], ["C", 0.5, 0.8333, 0.3807], ["C", 0.5, 0.3333, 0.3807], ["C", 0.6667, 0.6667, 0.3807], ["C", 0.8333, 0.0, 0.3807], ["C", 0.6667, 0.1667, 0.3807], ["C", 0.8333, 0.5, 0.3807], ["C", 0.0, 0.8333, 0.3807], ["C", 0.0, 0.3333, 0.3807], ["H", 0.1667, 0.6667, 0.3563], ["H", 0.3333, 0.0, 0.3563], ["H", 0.1667, 0.1667, 0.3563], ["H", 0.3333, 0.5, 0.3563], ["H", 0.5, 0.8333, 0.3563], ["H", 0.5, 0.3333, 0.3563], ["H", 0.6667, 0.6667, 0.3563], ["H", 0.8333, 0.0, 0.3563], ["H", 0.6667, 0.1667, 0.3563], ["H", 0.8333, 0.5, 0.3563], ["H", 0.0, 0.8333, 0.3563], ["H", 0.0, 0.3333, 0.3563], ["Si", 0.001, 0.5089, 0.9986], ["Si", 0.171, 0.8387, 0.9973], ["Si", 0.999, 0.0028, 0.0006], ["Si", 0.1671, 0.3361, 0.999], ["Si", 0.3357, 0.669, 0.9999], ["Si", 0.3326, 0.1628, 0.0021], ["Si", 0.4952, 0.5017, 0.001], ["Si", 0.672, 0.8344, 0.9991], ["Si", 0.4996, 0.0026, 0.0002], ["Si", 0.6598, 0.3341, 0.9984], ["Si", 0.827, 0.6635, 0.0007], ["Si", 0.8321, 0.1704, 0.0007], ["C", 0.1679, 0.6715, 0.013], ["C", 0.3325, 0.9976, 0.015], ["C", 0.1665, 0.1679, 0.0141], ["C", 0.3301, 0.5017, 0.015], ["C", 0.5035, 0.8365, 0.0133], ["C", 0.4965, 0.3339, 0.0148], ["C", 0.6643, 0.6666, 0.015], ["C", 0.8339, 0.0033, 0.0148], ["C", 0.6644, 0.1693, 0.0137], ["C", 0.8312, 0.4989, 0.0135], ["C", 1.0, 0.8336, 0.0126], ["C", 0.0004, 0.3396, 0.0132], ["Si", 0.1667, 0.6675, 0.0568], ["Si", 0.3328, 0.9987, 0.0578], ["Si", 0.1666, 0.1673, 0.0574], ["Si", 0.3325, 0.5001, 0.0576], ["Si", 0.5009, 0.834, 0.0569], ["Si", 0.4996, 0.3336, 0.0576], ["Si", 0.6662, 0.6667, 0.0576], ["Si", 0.8333, 0.0004, 0.0575], ["Si", 0.6661, 0.1672, 0.0571], ["Si", 0.8329, 0.4993, 0.057], ["Si", 0.0005, 0.8334, 0.0568], ["Si", 0.0004, 0.3352, 0.0569], ["C", 0.1667, 0.5, 0.0716], ["C", 0.3333, 0.8333, 0.0716], ["C", 0.1667, 1.0, 0.0716], ["C", 0.3333, 0.3333, 0.0716], ["C", 0.5, 0.6667, 0.0716], ["C", 0.5, 0.1667, 0.0716], ["C", 0.6667, 0.5, 0.0716], ["C", 0.8333, 0.8333, 0.0716], ["C", 0.6667, 1.0, 0.0716], ["C", 0.8333, 0.3333, 0.0716], ["C", 0.0, 0.6667, 0.0716], ["C", 0.0, 0.1667, 0.0716], ["Si", 0.1667, 0.5, 0.1148], ["Si", 0.3333, 0.8333, 0.1148], ["Si", 0.1667, 1.0, 0.1148], ["Si", 0.3333, 0.3333, 0.1148], ["Si", 0.5, 0.6667, 0.1148], ["Si", 0.5, 0.1667, 0.1148], ["Si", 0.6667, 0.5, 0.1148], ["Si", 0.8333, 0.8333, 0.1148], ["Si", 0.6667, 1.0, 0.1148], ["Si", 0.8333, 0.3333, 0.1148], ["Si", 0.0, 0.6667, 0.1148], ["Si", 0.0, 0.1667, 0.1148], ["C", 0.1667, 0.6667, 0.1292], ["C", 0.3333, 0.0, 0.1292], ["C", 0.1667, 0.1667, 0.1292], ["C", 0.3333, 0.5, 0.1292], ["C", 0.5, 0.8333, 0.1292], ["C", 0.5, 0.3333, 0.1292], ["C", 0.6667, 0.6667, 0.1292], ["C", 0.8333, 0.0, 0.1292], ["C", 0.6667, 0.1667, 0.1292], ["C", 0.8333, 0.5, 0.1292], ["C", 0.0, 0.8333, 0.1292], ["C", 0.0, 0.3333, 0.1292], ["Si", 0.1667, 0.6667, 0.1722], ["Si", 0.3333, 0.0, 0.1722], ["Si", 0.1667, 0.1667, 0.1722], ["Si", 0.3333, 0.5, 0.1722], ["Si", 0.5, 0.8333, 0.1722], ["Si", 0.5, 0.3333, 0.1722], ["Si", 0.6667, 0.6667, 0.1722], ["Si", 0.8333, 0.0, 0.1722], ["Si", 0.6667, 0.1667, 0.1722], ["Si", 0.8333, 0.5, 0.1722], ["Si", 0.0, 0.8333, 0.1722], ["Si", 0.0, 0.3333, 0.1722], ["C", 1.0, 0.5, 0.1864], ["C", 0.1667, 0.8333, 0.1864], ["C", 0.0, 0.0, 0.1864], ["C", 0.1667, 0.3333, 0.1864], ["C", 0.3333, 0.6667, 0.1864], ["C", 0.3333, 0.1667, 0.1864], ["C", 0.5, 0.5, 0.1864], ["C", 0.6667, 0.8333, 0.1864], ["C", 0.5, 1.0, 0.1864], ["C", 0.6667, 0.3333, 0.1864], ["C", 0.8333, 0.6667, 0.1864], ["C", 0.8333, 0.1667, 0.1864], ["Si", 1.0, 0.5, 0.2296], ["Si", 0.1667, 0.8333, 0.2296], ["Si", 0.0, 0.0, 0.2296], ["Si", 0.1667, 0.3333, 0.2296], ["Si", 0.3333, 0.6667, 0.2296], ["Si", 0.3333, 0.1667, 0.2296], ["Si", 0.5, 0.5, 0.2296], ["Si", 0.6667, 0.8333, 0.2296], ["Si", 0.5, 1.0, 0.2296], ["Si", 0.6667, 0.3333, 0.2296], ["Si", 0.8333, 0.6667, 0.2296], ["Si", 0.8333, 0.1667, 0.2296], ["C", 0.1667, 0.6667, 0.2439], ["C", 0.3333, 0.0, 0.2439], ["C", 0.1667, 0.1667, 0.2439], ["C", 0.3333, 0.5, 0.2439], ["C", 0.5, 0.8333, 0.2439], ["C", 0.5, 0.3333, 0.2439], ["C", 0.6667, 0.6667, 0.2439], ["C", 0.8333, 0.0, 0.2439], ["C", 0.6667, 0.1667, 0.2439], ["C", 0.8333, 0.5, 0.2439], ["C", 0.0, 0.8333, 0.2439], ["C", 0.0, 0.3333, 0.2439], ["H", 0.1667, 0.6667, 0.2683], ["H", 0.3333, 0.0, 0.2683], ["H", 0.1667, 0.1667, 0.2683], ["H", 0.3333, 0.5, 0.2683], ["H", 0.5, 0.8333, 0.2683], ["H", 0.5, 0.3333, 0.2683], ["H", 0.6667, 0.6667, 0.2683], ["H", 0.8333, 0.0, 0.2683], ["H", 0.6667, 0.1667, 0.2683], ["H", 0.8333, 0.5, 0.2683], ["H", 0.0, 0.8333, 0.2683], ["H", 0.0, 0.3333, 0.2683], ["N", 0.4664, 0.197, 0.7874], ["N", 0.2381, 0.78, 0.8353], ["Zr", 0.2073, 0.6032, 0.8137], ["Zr", 0.8934, 0.5466, 0.6928], ["N", 0.2427, 0.4782, 0.7159], ["Zr", 0.0266, 0.2505, 0.8085], ["O", 0.4763, 0.4957, 0.9643], ["Zr", 0.4776, 0.3664, 0.8147], ["O", 0.9879, 0.0602, 0.785], ["O", 0.3927, 0.2746, 0.8559], ["O", 0.1577, 0.8899, 0.7768], ["Zr", 0.8441, 0.044, 0.7498], ["N", 0.8764, 0.3684, 0.718], ["O", 0.8424, 0.1821, 0.6637], ["O", 0.7189, 0.5792, 0.7087], ["N", 0.1613, 0.3316, 0.9599], ["O", 0.1539, 0.3055, 0.6615], ["N", 0.4464, 0.3688, 0.736], ["N", 0.3541, 0.1274, 0.9091], ["Zr", 0.6522, 0.1521, 0.8133], ["O", 0.4033, 0.9186, 0.9118], ["N", 0.4775, 0.042, 0.8501], ["N", 0.6599, 0.0045, 0.727], ["O", 0.0502, 0.1878, 0.8557], ["O", 0.4978, 0.958, 0.7918], ["Zr", 0.8061, 0.8023, 0.6861], ["O", 0.1724, 0.6416, 0.9107], ["Zr", 0.5013, 0.8507, 0.7544], ["Zr", 0.5409, 0.5842, 0.885], ["Zr", 0.1912, 0.1218, 0.8727], ["O", 0.2774, 0.3385, 0.8014], ["N", 0.7999, 0.1398, 0.843], ["N", 0.0144, 0.5036, 0.6639], ["Zr", 0.3282, 0.4645, 0.7591], ["O", 0.5242, 0.6803, 0.7314], ["O", 0.5424, 0.5477, 0.7857], ["O", 0.7332, 0.7691, 0.8976], ["Zr", 0.6818, 0.1506, 0.6948], ["Zr", 0.5106, 0.357, 0.6909], ["O", 0.7685, 0.323, 0.8948], ["O", 0.857, 0.7021, 0.782], ["O", 0.3381, 0.1385, 0.9648], ["Zr", 0.5497, 0.2288, 0.8759], ["O", 0.1929, 0.0138, 0.7177], ["Zr", 0.3145, 0.9781, 0.8148], ["Si", 0.0945, 0.6926, 0.9355], ["O", 0.1107, 0.4003, 0.7731], ["N", 0.4895, 0.5023, 0.6647], ["Zr", 0.2518, 0.5129, 0.9289], ["Zr", 0.5767, 0.7267, 0.8175], ["Zr", 0.9297, 0.3194, 0.8688], ["Zr", 0.9803, 0.8878, 0.804], ["Zr", 0.8189, 0.9788, 0.8676], ["O", 0.5369, 0.1921, 0.7218], ["Zr", 0.3918, 0.8221, 0.8681], ["Zr", 0.417, 0.613, 0.6905], ["Zr", 0.3199, 0.9652, 0.692], ["O", 0.8337, 0.1722, 0.9635], ["Zr", 0.0495, 0.3671, 0.6935], ["N", 0.338, 0.1705, 0.6678], ["Zr", 0.9817, 0.1742, 0.9359], ["O", 0.0203, 0.7013, 0.7239], ["O", 0.053, 0.3442, 0.9069], ["N", 0.5103, 0.018, 0.6667], ["O", 0.8167, 0.6557, 0.9634], ["O", 0.4523, 0.7015, 0.9063], ["O", 0.7036, 0.4145, 0.7616], ["N", 0.6909, 0.8347, 0.9604], ["N", 0.6423, 0.3403, 0.9598], ["O", 0.7505, 0.0338, 0.9084], ["O", 0.9588, 0.6915, 0.9173], ["Si", 0.5314, 0.2822, 0.7532], ["O", 0.6827, 0.3504, 0.6655], ["O", 0.489, 0.0028, 0.9617], ["O", 0.9938, 0.0063, 0.9626], ["O", 0.5969, 0.8549, 0.8554], ["O", 0.8135, 0.8494, 0.8324], ["O", 0.3492, 0.4194, 0.9057], ["O", 0.3825, 0.6609, 0.7831], ["O", 0.0084, 0.5435, 0.9597], ["O", 0.6524, 0.3266, 0.8351], ["O", 0.8504, 0.6683, 0.6594], ["O", 0.3324, 0.6855, 0.6607], ["O", 0.1767, 0.8419, 0.6618], ["Zr", 0.9088, 0.4138, 0.763], ["Zr", 0.1357, 0.1221, 0.6914], ["N", 0.1464, 0.9912, 0.8372], ["O", 0.6521, 0.8166, 0.6631], ["O", 0.679, 0.8488, 0.7779], ["N", 0.9805, 0.9725, 0.6646], ["Zr", 0.6996, 0.6409, 0.7524], ["Si", 0.3477, 0.0034, 0.9377], ["Si", 0.1409, 0.769, 0.7512], ["O", 0.836, 0.8549, 0.73], ["O", 0.0949, 0.6274, 0.773], ["O", 0.0026, 0.1708, 0.7182], ["N", 0.1908, 0.8511, 0.9561], ["N", 0.6083, 0.4478, 0.9046], ["Zr", 0.4438, 0.33, 0.9365], ["O", 0.3727, 0.6289, 0.8438], ["O", 0.3044, 0.8327, 0.7341], ["O", 0.9961, 0.0196, 0.9033], ["Zr", 0.78, 0.4657, 0.9281], ["Zr", 0.8616, 0.8241, 0.9339], ["Zr", 0.5741, 0.8876, 0.9321], ["N", 0.8291, 0.2082, 0.7801], ["N", 0.0273, 0.4297, 0.8313], ["O", 0.3406, 0.6706, 0.9627], ["O", 0.5881, 0.5677, 0.8419]]}, "structure_after_r2scan": {"lattice_angstrom": [[9.228, 5.328, 0.0], [-9.228, 5.328, 0.0], [0.0, 0.0, 43.871]], "sites_fractional": [["Si", 0.0051, 0.5004, 0.6251], ["Si", 0.1684, 0.8335, 0.6241], ["Si", 0.9967, 0.9942, 0.625], ["Si", 0.1649, 0.3274, 0.6238], ["Si", 0.3318, 0.6696, 0.6237], ["Si", 0.3345, 0.1656, 0.627], ["Si", 0.4978, 0.4997, 0.6253], ["Si", 0.6631, 0.8308, 0.6245], ["Si", 0.5023, 0.0027, 0.627], ["Si", 0.6707, 0.3358, 0.6259], ["Si", 0.8373, 0.6656, 0.6219], ["Si", 0.8357, 0.1685, 0.6255], ["C", 0.1666, 0.6675, 0.6096], ["C", 0.3358, 0.0014, 0.6111], ["C", 0.1668, 0.1622, 0.6109], ["C", 0.3312, 0.4993, 0.6107], ["C", 0.5006, 0.8353, 0.6107], ["C", 0.5015, 0.3332, 0.6119], ["C", 0.6671, 0.6658, 0.6105], ["C", 0.8315, 0.9991, 0.6113], ["C", 0.6688, 0.1686, 0.6116], ["C", 0.8355, 0.498, 0.6102], ["C", 0.002, 0.833, 0.6094], ["C", 0.0012, 0.3321, 0.6102], ["Si", 0.1664, 0.6667, 0.567], ["Si", 0.3341, 0.0006, 0.5678], ["Si", 0.1668, 0.1652, 0.5676], ["Si", 0.3327, 0.4997, 0.5674], ["Si", 0.5003, 0.8344, 0.5675], ["Si", 0.5002, 0.3329, 0.568], ["Si", 0.6663, 0.6663, 0.5673], ["Si", 0.8329, 1.0, 0.5677], ["Si", 0.6668, 0.167, 0.5679], ["Si", 0.8335, 0.4989, 0.5672], ["Si", 0.0009, 0.8338, 0.5668], ["Si", 1.0, 0.3331, 0.5673], ["C", 0.1667, 0.5, 0.553], ["C", 0.3333, 0.8333, 0.553], ["C", 0.1667, 1.0, 0.553], ["C", 0.3333, 0.3333, 0.553], ["C", 0.5, 0.6667, 0.553], ["C", 0.5, 0.1667, 0.553], ["C", 0.6667, 0.5, 0.553], ["C", 0.8333, 0.8333, 0.553], ["C", 0.6667, 1.0, 0.553], ["C", 0.8333, 0.3333, 0.553], ["C", 0.0, 0.6667, 0.553], ["C", 0.0, 0.1667, 0.553], ["Si", 0.1667, 0.5, 0.5099], ["Si", 0.3333, 0.8333, 0.5099], ["Si", 0.1667, 1.0, 0.5099], ["Si", 0.3333, 0.3333, 0.5099], ["Si", 0.5, 0.6667, 0.5099], ["Si", 0.5, 0.1667, 0.5099], ["Si", 0.6667, 0.5, 0.5099], ["Si", 0.8333, 0.8333, 0.5099], ["Si", 0.6667, 1.0, 0.5099], ["Si", 0.8333, 0.3333, 0.5099], ["Si", 0.0, 0.6667, 0.5099], ["Si", 0.0, 0.1667, 0.5099], ["C", 0.1667, 0.6667, 0.4955], ["C", 0.3333, 0.0, 0.4955], ["C", 0.1667, 0.1667, 0.4955], ["C", 0.3333, 0.5, 0.4955], ["C", 0.5, 0.8333, 0.4955], ["C", 0.5, 0.3333, 0.4955], ["C", 0.6667, 0.6667, 0.4955], ["C", 0.8333, 0.0, 0.4955], ["C", 0.6667, 0.1667, 0.4955], ["C", 0.8333, 0.5, 0.4955], ["C", 0.0, 0.8333, 0.4955], ["C", 0.0, 0.3333, 0.4955], ["Si", 0.1667, 0.6667, 0.4525], ["Si", 0.3333, 0.0, 0.4525], ["Si", 0.1667, 0.1667, 0.4525], ["Si", 0.3333, 0.5, 0.4525], ["Si", 0.5, 0.8333, 0.4525], ["Si", 0.5, 0.3333, 0.4525], ["Si", 0.6667, 0.6667, 0.4525], ["Si", 0.8333, 0.0, 0.4525], ["Si", 0.6667, 0.1667, 0.4525], ["Si", 0.8333, 0.5, 0.4525], ["Si", 0.0, 0.8333, 0.4525], ["Si", 0.0, 0.3333, 0.4525], ["C", 1.0, 0.5, 0.4383], ["C", 0.1667, 0.8333, 0.4383], ["C", 0.0, 0.0, 0.4383], ["C", 0.1667, 0.3333, 0.4383], ["C", 0.3333, 0.6667, 0.4383], ["C", 0.3333, 0.1667, 0.4383], ["C", 0.5, 0.5, 0.4383], ["C", 0.6667, 0.8333, 0.4383], ["C", 0.5, 1.0, 0.4383], ["C", 0.6667, 0.3333, 0.4383], ["C", 0.8333, 0.6667, 0.4383], ["C", 0.8333, 0.1667, 0.4383], ["Si", 1.0, 0.5, 0.3951], ["Si", 0.1667, 0.8333, 0.3951], ["Si", 0.0, 0.0, 0.3951], ["Si", 0.1667, 0.3333, 0.3951], ["Si", 0.3333, 0.6667, 0.3951], ["Si", 0.3333, 0.1667, 0.3951], ["Si", 0.5, 0.5, 0.3951], ["Si", 0.6667, 0.8333, 0.3951], ["Si", 0.5, 1.0, 0.3951], ["Si", 0.6667, 0.3333, 0.3951], ["Si", 0.8333, 0.6667, 0.3951], ["Si", 0.8333, 0.1667, 0.3951], ["C", 0.1667, 0.6667, 0.3807], ["C", 0.3333, 0.0, 0.3807], ["C", 0.1667, 0.1667, 0.3807], ["C", 0.3333, 0.5, 0.3807], ["C", 0.5, 0.8333, 0.3807], ["C", 0.5, 0.3333, 0.3807], ["C", 0.6667, 0.6667, 0.3807], ["C", 0.8333, 0.0, 0.3807], ["C", 0.6667, 0.1667, 0.3807], ["C", 0.8333, 0.5, 0.3807], ["C", 0.0, 0.8333, 0.3807], ["C", 0.0, 0.3333, 0.3807], ["H", 0.1667, 0.6667, 0.3563], ["H", 0.3333, 0.0, 0.3563], ["H", 0.1667, 0.1667, 0.3563], ["H", 0.3333, 0.5, 0.3563], ["H", 0.5, 0.8333, 0.3563], ["H", 0.5, 0.3333, 0.3563], ["H", 0.6667, 0.6667, 0.3563], ["H", 0.8333, 0.0, 0.3563], ["H", 0.6667, 0.1667, 0.3563], ["H", 0.8333, 0.5, 0.3563], ["H", 0.0, 0.8333, 0.3563], ["H", 0.0, 0.3333, 0.3563], ["Si", 0.0012, 0.5078, 0.9989], ["Si", 0.1706, 0.8373, 0.9976], ["Si", 0.9987, 0.0014, 0.0006], ["Si", 0.1667, 0.3346, 0.9991], ["Si", 0.3351, 0.6675, 0.9998], ["Si", 0.3324, 0.1616, 0.002], ["Si", 0.4945, 0.5004, 0.0009], ["Si", 0.6715, 0.8331, 0.999], ["Si", 0.4995, 0.002, 0.0004], ["Si", 0.6605, 0.3337, 0.9982], ["Si", 0.827, 0.6626, 0.0006], ["Si", 0.8321, 0.1692, 0.0006], ["C", 0.168, 0.6704, 0.0132], ["C", 0.3326, 0.9969, 0.0151], ["C", 0.1665, 0.1666, 0.014], ["C", 0.3301, 0.5007, 0.015], ["C", 0.5029, 0.8356, 0.0131], ["C", 0.4965, 0.3331, 0.0146], ["C", 0.664, 0.6652, 0.0149], ["C", 0.8338, 0.0024, 0.0147], ["C", 0.6648, 0.1686, 0.0136], ["C", 0.8316, 0.4986, 0.0136], ["C", 0.9996, 0.8327, 0.0126], ["C", 0.0, 0.3384, 0.0132], ["Si", 0.1667, 0.6674, 0.0568], ["Si", 0.3327, 0.9985, 0.0578], ["Si", 0.1666, 0.167, 0.0573], ["Si", 0.3323, 0.4998, 0.0575], ["Si", 0.5009, 0.8338, 0.0569], ["Si", 0.4996, 0.3334, 0.0574], ["Si", 0.6659, 0.6664, 0.0575], ["Si", 0.8332, 0.0001, 0.0574], ["Si", 0.6662, 0.1672, 0.057], ["Si", 0.8328, 0.499, 0.057], ["Si", 0.0003, 0.8331, 0.0568], ["Si", 0.0003, 0.3349, 0.0568], ["C", 0.1667, 0.5, 0.0716], ["C", 0.3333, 0.8333, 0.0716], ["C", 0.1667, 1.0, 0.0716], ["C", 0.3333, 0.3333, 0.0716], ["C", 0.5, 0.6667, 0.0716], ["C", 0.5, 0.1667, 0.0716], ["C", 0.6667, 0.5, 0.0716], ["C", 0.8333, 0.8333, 0.0716], ["C", 0.6667, 1.0, 0.0716], ["C", 0.8333, 0.3333, 0.0716], ["C", 0.0, 0.6667, 0.0716], ["C", 0.0, 0.1667, 0.0716], ["Si", 0.1667, 0.5, 0.1148], ["Si", 0.3333, 0.8333, 0.1148], ["Si", 0.1667, 1.0, 0.1148], ["Si", 0.3333, 0.3333, 0.1148], ["Si", 0.5, 0.6667, 0.1148], ["Si", 0.5, 0.1667, 0.1148], ["Si", 0.6667, 0.5, 0.1148], ["Si", 0.8333, 0.8333, 0.1148], ["Si", 0.6667, 1.0, 0.1148], ["Si", 0.8333, 0.3333, 0.1148], ["Si", 0.0, 0.6667, 0.1148], ["Si", 0.0, 0.1667, 0.1148], ["C", 0.1667, 0.6667, 0.1292], ["C", 0.3333, 0.0, 0.1292], ["C", 0.1667, 0.1667, 0.1292], ["C", 0.3333, 0.5, 0.1292], ["C", 0.5, 0.8333, 0.1292], ["C", 0.5, 0.3333, 0.1292], ["C", 0.6667, 0.6667, 0.1292], ["C", 0.8333, 0.0, 0.1292], ["C", 0.6667, 0.1667, 0.1292], ["C", 0.8333, 0.5, 0.1292], ["C", 0.0, 0.8333, 0.1292], ["C", 0.0, 0.3333, 0.1292], ["Si", 0.1667, 0.6667, 0.1722], ["Si", 0.3333, 0.0, 0.1722], ["Si", 0.1667, 0.1667, 0.1722], ["Si", 0.3333, 0.5, 0.1722], ["Si", 0.5, 0.8333, 0.1722], ["Si", 0.5, 0.3333, 0.1722], ["Si", 0.6667, 0.6667, 0.1722], ["Si", 0.8333, 0.0, 0.1722], ["Si", 0.6667, 0.1667, 0.1722], ["Si", 0.8333, 0.5, 0.1722], ["Si", 0.0, 0.8333, 0.1722], ["Si", 0.0, 0.3333, 0.1722], ["C", 1.0, 0.5, 0.1864], ["C", 0.1667, 0.8333, 0.1864], ["C", 0.0, 0.0, 0.1864], ["C", 0.1667, 0.3333, 0.1864], ["C", 0.3333, 0.6667, 0.1864], ["C", 0.3333, 0.1667, 0.1864], ["C", 0.5, 0.5, 0.1864], ["C", 0.6667, 0.8333, 0.1864], ["C", 0.5, 1.0, 0.1864], ["C", 0.6667, 0.3333, 0.1864], ["C", 0.8333, 0.6667, 0.1864], ["C", 0.8333, 0.1667, 0.1864], ["Si", 1.0, 0.5, 0.2296], ["Si", 0.1667, 0.8333, 0.2296], ["Si", 0.0, 0.0, 0.2296], ["Si", 0.1667, 0.3333, 0.2296], ["Si", 0.3333, 0.6667, 0.2296], ["Si", 0.3333, 0.1667, 0.2296], ["Si", 0.5, 0.5, 0.2296], ["Si", 0.6667, 0.8333, 0.2296], ["Si", 0.5, 1.0, 0.2296], ["Si", 0.6667, 0.3333, 0.2296], ["Si", 0.8333, 0.6667, 0.2296], ["Si", 0.8333, 0.1667, 0.2296], ["C", 0.1667, 0.6667, 0.2439], ["C", 0.3333, 0.0, 0.2439], ["C", 0.1667, 0.1667, 0.2439], ["C", 0.3333, 0.5, 0.2439], ["C", 0.5, 0.8333, 0.2439], ["C", 0.5, 0.3333, 0.2439], ["C", 0.6667, 0.6667, 0.2439], ["C", 0.8333, 0.0, 0.2439], ["C", 0.6667, 0.1667, 0.2439], ["C", 0.8333, 0.5, 0.2439], ["C", 0.0, 0.8333, 0.2439], ["C", 0.0, 0.3333, 0.2439], ["H", 0.1667, 0.6667, 0.2683], ["H", 0.3333, 0.0, 0.2683], ["H", 0.1667, 0.1667, 0.2683], ["H", 0.3333, 0.5, 0.2683], ["H", 0.5, 0.8333, 0.2683], ["H", 0.5, 0.3333, 0.2683], ["H", 0.6667, 0.6667, 0.2683], ["H", 0.8333, 0.0, 0.2683], ["H", 0.6667, 0.1667, 0.2683], ["H", 0.8333, 0.5, 0.2683], ["H", 0.0, 0.8333, 0.2683], ["H", 0.0, 0.3333, 0.2683], ["N", 0.4672, 0.1911, 0.7872], ["N", 0.2411, 0.7778, 0.8353], ["Zr", 0.2091, 0.5997, 0.8138], ["Zr", 0.8918, 0.5434, 0.6928], ["N", 0.2431, 0.4718, 0.7153], ["Zr", 0.0298, 0.2466, 0.8084], ["O", 0.475, 0.4936, 0.964], ["Zr", 0.4788, 0.3621, 0.8146], ["O", 0.986, 0.0538, 0.7851], ["O", 0.3919, 0.2699, 0.8555], ["O", 0.1585, 0.8854, 0.7767], ["Zr", 0.8427, 0.0394, 0.7499], ["N", 0.8752, 0.3645, 0.7176], ["O", 0.8405, 0.1788, 0.6633], ["O", 0.7169, 0.5762, 0.7085], ["N", 0.1605, 0.3287, 0.96], ["O", 0.1518, 0.3029, 0.6612], ["N", 0.4419, 0.3586, 0.7356], ["N", 0.355, 0.126, 0.9092], ["Zr", 0.6534, 0.1465, 0.8131], ["O", 0.4038, 0.9177, 0.9119], ["N", 0.4783, 0.0384, 0.85], ["N", 0.6586, 0.9963, 0.7263], ["O", 0.0517, 0.1853, 0.8558], ["O", 0.5005, 0.9525, 0.792], ["Zr", 0.8083, 0.8026, 0.6861], ["O", 0.1733, 0.6388, 0.9112], ["Zr", 0.5, 0.8455, 0.7543], ["Zr", 0.5415, 0.5814, 0.8847], ["Zr", 0.1906, 0.117, 0.8729], ["O", 0.2775, 0.3322, 0.8008], ["N", 0.8039, 0.137, 0.8425], ["N", 0.0125, 0.5005, 0.6639], ["Zr", 0.3275, 0.4588, 0.7587], ["O", 0.5225, 0.6747, 0.7313], ["O", 0.5421, 0.5423, 0.7851], ["O", 0.7354, 0.7645, 0.897], ["Zr", 0.6803, 0.1441, 0.6945], ["Zr", 0.5088, 0.3534, 0.6908], ["O", 0.7683, 0.3192, 0.8942], ["O", 0.8583, 0.6971, 0.7817], ["O", 0.3385, 0.1375, 0.9648], ["Zr", 0.5511, 0.2265, 0.8757], ["O", 0.1908, 0.0088, 0.7172], ["Zr", 0.3151, 0.9759, 0.8151], ["Si", 0.0953, 0.6905, 0.9358], ["O", 0.1103, 0.3949, 0.7728], ["N", 0.4872, 0.4976, 0.6645], ["Zr", 0.2528, 0.5097, 0.9292], ["Zr", 0.5771, 0.7228, 0.8173], ["Zr", 0.9321, 0.315, 0.8687], ["Zr", 0.9803, 0.8823, 0.8042], ["Zr", 0.8201, 0.9738, 0.8671], ["O", 0.5365, 0.1876, 0.7212], ["Zr", 0.3939, 0.8197, 0.8683], ["Zr", 0.4176, 0.6103, 0.6903], ["Zr", 0.3178, 0.9606, 0.6917], ["O", 0.834, 0.1698, 0.9633], ["Zr", 0.0481, 0.3634, 0.6934], ["N", 0.3361, 0.1657, 0.6674], ["Zr", 0.9825, 0.1709, 0.9361], ["O", 0.0192, 0.6964, 0.7241], ["O", 0.0545, 0.341, 0.9071], ["N", 0.5087, 0.0167, 0.6664], ["O", 0.8169, 0.654, 0.9633], ["O", 0.4554, 0.7018, 0.9061], ["O", 0.7017, 0.4089, 0.7607], ["N", 0.691, 0.8334, 0.9601], ["N", 0.6438, 0.3389, 0.9594], ["O", 0.7518, 0.029, 0.9081], ["O", 0.9605, 0.6896, 0.9173], ["Si", 0.5293, 0.2753, 0.753], ["O", 0.6802, 0.3467, 0.6651], ["O", 0.4893, 0.003, 0.9618], ["O", 0.9938, 0.0037, 0.9626], ["O", 0.5986, 0.8534, 0.8545], ["O", 0.812, 0.8436, 0.8318], ["O", 0.3516, 0.4182, 0.9057], ["O", 0.3823, 0.6553, 0.7829], ["O", 0.0087, 0.5424, 0.96], ["O", 0.6508, 0.3211, 0.8348], ["O", 0.8494, 0.6669, 0.6594], ["O", 0.3321, 0.6822, 0.6608], ["O", 0.1751, 0.8381, 0.6615], ["Zr", 0.9082, 0.4101, 0.763], ["Zr", 0.1364, 0.1206, 0.6913], ["N", 0.146, 0.9859, 0.8373], ["O", 0.6536, 0.8142, 0.6628], ["O", 0.6788, 0.8432, 0.7772], ["N", 0.9804, 0.9721, 0.6643], ["Zr", 0.7012, 0.6388, 0.7524], ["Si", 0.3478, 0.0018, 0.9381], ["Si", 0.1406, 0.764, 0.7513], ["O", 0.8373, 0.8513, 0.7299], ["O", 0.0955, 0.6227, 0.7732], ["O", 0.999, 0.165, 0.7177], ["N", 0.1921, 0.8489, 0.9564], ["N", 0.6102, 0.4457, 0.9043], ["Zr", 0.4463, 0.3285, 0.9368], ["O", 0.3744, 0.6249, 0.8438], ["O", 0.303, 0.8268, 0.7339], ["O", 0.997, 0.0151, 0.903], ["Zr", 0.782, 0.4641, 0.9277], ["Zr", 0.8601, 0.821, 0.934], ["Zr", 0.5747, 0.888, 0.9324], ["N", 0.8302, 0.2053, 0.7799], ["N", 0.0307, 0.4252, 0.8313], ["O", 0.3399, 0.6676, 0.9626], ["O", 0.5878, 0.5631, 0.8415]]}, "definitions": "The barrier for holes is the channel's valence edge less the insulator's, and that for electrons is the insulator's conduction edge less the channel's. By our own rule, the glass's valence edge passes over one filled level for every 20 anions, which in oxides usually puts it 0.2 to 0.7 eV under the highest, and with nitrogen can put it further. Its conduction edge passes over up to as many empty levels that are spread over fewer than ten atoms.", "run_times": ["r²SCAN and HSE06 on the channel's crystal (8 atoms): 8 s on 16 vCPUs (Intel Xeon).", "melt, quench and vibrations of the glass with PET-MAD, 6 runs (104 atoms): 946 to 2,155 s each on 4 vCPUs (AMD EPYC, Intel Xeon).", "r²SCAN relaxation of the glass in the DFT code, 6 runs (104 atoms): 159 to 1,494 s each on 16 vCPUs (AMD EPYC, Intel Xeon).", "levels of the glass in the DFT code, once with HSE06 and twice with dielectric-dependent PBE0, 6 runs (104 atoms): 212 to 431 s each on 16 vCPUs (AMD EPYC).", "melt and quench of the insulator on the channel with PET-MAD, 10 runs (277 atoms): 911 to 1,389 s each on 16 vCPUs (AMD EPYC, Intel Xeon).", "r²SCAN relaxation of the stack in the DFT code, 10 runs (373 atoms): 162 to 456 s each on 16 vCPUs (AMD EPYC, Intel Xeon)."]}